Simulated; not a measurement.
{"formula": "BS", "space_group": "R-3m", "property": "doping limits", "method": {"name": "r²SCAN+rVV10 supercells of the charged native defects, at one k-point, corrected for their size, and set against HSE06's band edges", "program": "VASP 6.6.1, with our DFT code for the band edges and the permittivity, and pydefect 0.10.1 for the correction", "known_error": "Where two crystals' limits differed by 0.75 eV or more, the one with the lower value had reached the higher measured carrier density in 26 of 26 p-type pairs, mostly against three oxides, and 36 of 47 n-type ones, and in wide gaps the limits can be too hopeful by 0.7 eV or more."}, "notes": ["A limit is the Fermi level at which the first of these native defects costs nothing, and says nothing of whether a dopant dissolves or is shallow.", "The remaining notes are on the crystal's structure and ground state.", "The gap in r²SCAN+rVV10 is typically 20 to 30% too narrow, by our tests."], "caution": "Some of these results are doubtful; see the notes after them.", "structure": {"cell": {"a": 3.05, "c": 20.446}, "sites": [["B", "6c", 0, 0, 0.0415], ["S", "6c", 0, 0, 0.251]], "relaxed_in": "r²SCAN+rVV10", "starting_structure": "a calculated one from the Open Quantum Materials Database"}, "values": {"host_band_gap_eV": 2.96, "p_type_limit_above_valence_band_eV": -2.09, "n_type_limit_below_conduction_band_eV": 0.17, "growth_for_these_limits": "the best for each doping"}, "ground_state": {"method": "r²SCAN+rVV10", "program": "our DFT code", "energy_above_hull_meV_per_atom": 0, "magnetic_order": "none"}, "notes_on_the_results": {"notes": ["The limits are from vacancies of B and S; interstitial B and S; the antisites B on S and S on B. Net charges are in brackets, with any spin. The elements' usual charges are no guide here, so each is taken with its electrons paired at growing charges of both signs, up to one that is too great for it, and beyond 4 only as far as its ions' full charges lead. Unpaired electrons are tried where one of those states has a level for them. A listed state needn't be the defect's stable one anywhere in the gap, and at a high charge may include carriers that the host traps beside it. A defect that rebuilds its bonds in a way that wasn't calculated may cost less, which would make a limit too hopeful. The supercell has 64 atoms, and its images lie 9.8 Å apart. There, at one mean-value k-point, away from Γ, VASP relaxed 68 defect structures with PBEsol, and then, with r²SCAN+rVV10, each defect's best at each charge that it held. A relaxation stops, often at its first step in the second functional, once it is predicted to gain under 4 meV more in the first or 8 meV in the second, and that gain is counted. One that runs out of steps may have up to 50 meV left. The size correction (after Kumagai and Oba) uses a static permittivity of 4.0 to 7.6 by axis.", "Aligned by the mean electrostatic potential, HSE06's valence-band top lies 0.46 eV below r²SCAN+rVV10's, and its conduction-band bottom 0.24 eV above r²SCAN+rVV10's, whose gap is 2.26 eV with the supercell's settings. The chemical potentials are bounded by the crystal's competing phases, calculated in our DFT code with r²SCAN+rVV10 at 0 K. Any lower form of its own formula is ignored.", "p-type limit: −2.09 eV, counted from the valence-band top into the gap, and so inside the band. Only with the Fermi level there would the S vacancy (2+) cost nothing. This is in the growth that favours p-type doping most, with chemical potentials, counted from the elements at 0 K, of −0.52 eV for B and −0.45 eV for S, in equilibrium with solid B₂S₃ from Alexandria. The limit depends on how stable solid B₂S₃ really is, for which only a predicted structure was used.", "In that growth, with the Fermi level at the valence-band top, the formation energies, in the order in which the donors would pin it, are 4.18 eV for the S vacancy (2+), 6.77 eV for interstitial B (3+), 5.50 eV for interstitial S (2+, spin 1), 6.01 eV for interstitial B (2+, spin 1/2), 3.89 eV for the S vacancy (+, spin 1/2), 4.23 eV for interstitial S (+, spin 1/2), 4.31 eV for S on B (+) and 5.34 eV for interstitial B (+). Where a defect costs more at a greater charge, by these energies it never takes that charge with the Fermi level in the gap. Around the S vacancy (2+), its 3 nearest B (at first 1.95 Å away) move about 0.35 Å outwards.", "n-type limit: 0.17 eV, counted from the conduction-band bottom into the gap. With the Fermi level there, the B vacancy (2−, spin 1/2) costs nothing. The mean of this limit and that from DD-RSH-CAM's edge is too near zero to tell whether n-type doping is hindered. This is in the growth that favours n-type doping most, with chemical potentials, counted from the elements at 0 K, of −0.25 eV for B and −0.73 eV for S, in equilibrium with solid B₆S from our own calculations. The limit depends on how stable solid B₆S really is, for which only a predicted structure was used.", "In that growth, with the Fermi level at the conduction-band bottom, the formation energies, in the order in which the acceptors would pin it, are −0.33 eV for the B vacancy (2−, spin 1/2), −0.03 eV for B on S (−), 0.05 eV for the B vacancy (−), 0.57 eV for the B vacancy (3−), 0.50 eV for B on S (2−, spin 1/2), 0.67 eV for the S vacancy (2−), 1.10 eV for the S vacancy (3−, spin 1/2), 2.25 eV for the S vacancy (4−), 1.70 eV for B on S (3−), 2.89 eV for S on B (3−), 2.77 eV for S on B (2−, spin 1/2), 4.57 eV for interstitial S (2−), 3.07 eV for S on B (−), 4.74 eV for interstitial S (−, spin 1/2) and 6.02 eV for interstitial B (−). Where a defect costs more at a greater charge, by these energies it never takes that charge with the Fermi level in the gap. Around the B vacancy (2−, spin 1/2), its nearest B (at first 1.70 Å away) moves about 0.2 Å outwards, and its 3 nearest S (at first 1.95 Å away) move about 0.05 Å outwards.", "HSE06 often falls short in a gap this wide. DD-RSH-CAM, a hybrid whose exact exchange follows the crystal's screening in r²SCAN, puts the band edges 3.3 eV apart, by our DFT code and without spin–orbit coupling. With its edges in place of HSE06's, the same defects would give a p-type limit of −1.96 eV. In our tests on four oxides and nitrides, published n-type limits lay within about 0.2 eV of DD-RSH-CAM's, and three p-type ones between the two hybrids'.", "The B vacancy (+), the S vacancy (4+), the S vacancy (3+), interstitial S (4+), interstitial S (3+), B on S (+), S on B (3+) and S on B (2+) are left out, since each doesn't hold that charge here, and takes electrons from the valence band or from distant atoms. Interstitial B (3−), interstitial B (2−), interstitial S (4−), interstitial S (3−), S on B (5−) and S on B (4−) are left out, since each doesn't hold that charge here, and gives electrons to the conduction band or to distant atoms. Whether a defect holds a charge was tested only in PBEsol or r²SCAN, so a state that is left out might be held with the Fermi level between r²SCAN's band edge and HSE06's. Both limits lie beyond r²SCAN's own band edges, so such a state could pin the Fermi level sooner. A hole or an electron in a wide orbital that is made of a band's own states is taken to move with that band's edge from r²SCAN to HSE06. The formation energies above include that change, which is 0.46 eV for interstitial S (+, spin 1/2), 0.47 eV for B on S (3−) and 0.24 eV for B on S (2−, spin 1/2). Far inside a band, a charge state that wasn't calculated can form first. So may one that the defect doesn't hold at the band's edge. Such a limit can therefore be too hopeful, by up to about 1 eV."]}, "run_times": {"this_property": ["Our DFT code, r²SCAN single point, 2 runs (4 atoms): 2 s (200 k-points) and 3 s (722 k-points) on 4 vCPUs (Intel Xeon 6975P-C).", "Our DFT code, r²SCAN single point with band energies, 3 runs (4 atoms): from 5 s (200 k-points, bands at 34 k-points) to 12 s (200 k-points, bands at 105 k-points) on 4 vCPUs, summing to 22 s.", "Our DFT code, HSE06 single point with band energies (4 atoms, 200 k-points, bands at 3 k-points): 14 s on 16 vCPUs (AMD EPYC).", "Our DFT code, r²SCAN DFPT Γ-point phonons, permittivity and Born charges with their ground state (4 atoms, 200 k-points, further k-points of its own for the field's response): 16 s on 4 vCPUs (AMD EPYC).", "pydefect, finite-size charge corrections, 93 runs: 2 to 4 s each on 4 vCPUs (AMD EPYC), summing to 3.8 min.", "Our DFT code, r²SCAN DFPT permittivity and Born charges with their ground state (4 atoms, 200 k-points, further k-points of its own for the field's response): 9 s on 4 vCPUs (Intel Xeon 6975P-C).", "Our DFT code, RPA@r²SCAN dielectric matrix at one q-point with its ground state (4 atoms, 16 k-points, 493 empty bands, 150 eV screening cutoff): 3 s on 4 vCPUs (AMD EPYC).", "Our DFT code, DD-RSH-CAM single point (4 atoms, 200 k-points): 7 s on 16 vCPUs (AMD EPYC).", "Our DFT code, DD-RSH-CAM's screened stand-in single point with band energies (4 atoms, 200 k-points, bands at 3 k-points): 14 s on 16 vCPUs (AMD EPYC).", "Its runs, timed or not, include those on the perfect crystal, and any on an element, but not those behind its hull of competing phases."]}}